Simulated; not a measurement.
{"formula": "Ti4FeIr", "space_group": "P4/mmm", "property": "electric field gradients and quadrupole couplings", "method": {"name": "r²SCAN", "program": "dft", "known_error": "These runs use the DFT code's usual PAW data, as the ground state did."}, "notes": ["The gradients are for atoms at rest. Vzz is the tensor's principal value of largest size. A coupling is the size of eQVzz/h, for the isotope's tabulated quadrupole moment Q (Stone, IAEA, INDC(NDS)-0833, 2021). A site's number counts its element's sites in the structure's order.", "Spin–orbit coupling is left out, which can move the gradients at and beside Ir. In our tests it moved some heavy elements' by next to nothing, and Bi's in Bi₂Se₃ by over half.", "The gradients are those of the magnetic state, whose order, uneven filling of the orbitals or slight distortion can give a site a gradient or an asymmetry that the structure's symmetry forbids. Where it makes a site's atoms differ, the largest is given. An NQR line leaves out the hyperfine field of that order, which would split it.", "The remaining notes are on the crystal's structure and ground state.", "r²SCAN puts the magnetic metals Cr, Fe and Co too low in energy beside many of their compounds, so one that has been made can seem unstable, most of all where that element is among its competing phases."], "caution": "Some of these results are doubtful; see the notes after them.", "structure": {"cell": {"a": 3.026, "c": 9.652}, "sites": [["Ti", "2g", 0, 0, 0.3347], ["Ti", "2h", 0.5, 0.5, 0.1493], ["Fe", "1a", 0, 0, 0], ["Ir", "1d", 0.5, 0.5, 0.5]], "relaxed_in": "r²SCAN", "starting_structure": "a calculated one from the Alexandria database"}, "values": {"sites": {"Ti1": {"Vzz_1e21_V_per_m2": 0.62, "asymmetry": 0.0, "isotope": "49Ti", "quadrupole_coupling_size_MHz": 3.71, "highest_NQR_line_MHz": 0.796}, "Ti2": {"Vzz_1e21_V_per_m2": 2.26, "asymmetry": 0.0, "isotope": "49Ti", "quadrupole_coupling_size_MHz": 13.5, "highest_NQR_line_MHz": 2.89}, "Fe": {"Vzz_1e21_V_per_m2": -0.16, "asymmetry": 0.0}, "Ir": {"Vzz_1e21_V_per_m2": -6.3, "asymmetry": 0.0, "Vzz_axis": "along c", "isotope": "191Ir", "quadrupole_coupling_size_MHz": 124, "highest_NQR_line_MHz": 62.2}}}, "ground_state": {"method": "r²SCAN", "program": "dft", "energy_above_hull_meV_per_atom": 63, "magnetic_order": "ferromagnetic", "kind_of_order_is_decided_in_this_method": false}, "notes_on_the_results": {"notes": ["By Löwdin's projections in the DFT code, Ir's d orbitals hold 8.01 electrons, and dxy + dx²−y² − (dxz + dyz)/2 − dz² is +0.04, with z along the axis of Vzz. These counts move charge from anions to cations, so they compare only between sites with like neighbours, and to about 0.03 electron. A positive imbalance makes Vzz more positive, but uneven p orbitals, which aren't counted, often outweigh it.", "The gradient at Ir is less sure than the known error says.", "At Ti1, Ti2 and Fe, a coarser mesh of k-points may change the gradient by up to a quarter, or by 0.04 × 10²¹ V/m² where it is small.", "The remaining notes are on the crystal's structure and ground state.", "The magnetic order is undecided, since the lowest states are too close to rank with confidence. DFT often gives a metal weak moments that the real one lacks, so this one's may not be real."]}, "run_times": {"this_property": ["r²SCAN single point with electric field gradients (6 atoms, 4,332 k-points, spin-polarised): 6.1 min on 4 vCPUs (Intel Xeon).", "r²SCAN single point with electric field gradients on a coarser k-mesh as a check (6 atoms, 2,250 k-points, spin-polarised): 3.6 min on 4 vCPUs (Intel Xeon).", "r²SCAN single point, 2 runs (6 atoms, 972 k-points, spin-polarised): 80 s to 2.0 min each on 4 vCPUs (AMD EPYC).", "Together these used 52 vCPU-minutes."]}}